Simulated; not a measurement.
{"formula": "Rb3InSi5O12(OH)2", "space_group": "Cc", "property": "band gap", "method": {"name": "HSE06, without phonons or spin–orbit coupling, but for the values that name the coupling", "program": "dft"}, "values": {"band_gap_eV": 6.06, "gap_type": "direct", "valence_top_at": "Γ", "conduction_bottom_at": "Γ", "least_direct_gap_eV": 6.06, "band_gap_with_spin_orbit_eV": 6.06}, "structure": {"cell": {"a": 9.098, "b": 11.565, "c": 13.94, "beta": 102.86}, "sites": [["Rb", "4a", 0, 0.0039, 0], ["Rb", "4a", 0.0229, 0.2289, 0.266], ["Rb", "4a", 0.0569, 0.2212, 0.7362], ["In", "4a", 0.2491, 0.2478, 0.5277], ["H", "4a", 0.156, 0.4316, 0.4197], ["H", "4a", 0.2933, 0.421, 0.3281], ["Si", "4a", 0.1058, 0.327, 0.0088], ["Si", "4a", 0.2181, 0.4979, 0.1749], ["Si", "4a", 0.3487, 0.0463, 0.3727], ["Si", "4a", 0.362, 0.1759, 0.9818], ["Si", "4a", 0.3679, 0.0025, 0.1633], ["O", "4a", 0.0062, 0.2439, 0.5073], ["O", "4a", 0.0216, 0.4171, 0.9239], ["O", "4a", 0.0498, 0.4828, 0.1981], ["O", "4a", 0.2066, 0.2503, 0.9492], ["O", "4a", 0.2281, 0.4006, 0.0901], ["O", "4a", 0.2268, 0.1107, 0.4183], ["O", "4a", 0.2301, 0.3741, 0.4131], ["O", "4a", 0.2557, 0.3757, 0.6431], ["O", "4a", 0.2713, 0.1124, 0.6389], ["O", "4a", 0.3198, 0.0728, 0.2544], ["O", "4a", 0.3393, 0.4578, 0.2748], ["O", "4a", 0.3394, 0.0949, 0.0731], ["O", "4a", 0.3507, 0.0949, 0.8837], ["O", "4a", 0.4924, 0.2495, 0.5533]], "relaxed_in": "r²SCAN", "starting_structure": "a measured one from the Crystallography Open Database"}, "ground_state": {"method": "r²SCAN", "program": "dft", "energy_above_hull_meV_per_atom": 0, "band_gap_eV": 4.96, "magnetic_order": "none"}, "notes_on_the_results": {"notes": ["Spin–orbit coupling doesn't change the gap in r²SCAN on this structure, and so is taken not to change HSE06's."], "on_the_method": {"known_error": "In our tests on 19 crystals other than halides to which it gave over 6 eV, HSE06 missed the measured gap, mostly an edge of absorption, by 0.65 eV on average, and was usually too narrow."}}, "run_times": {"this_property": ["HSE06 single point with band energies (50 atoms, 9 k-points, bands at 5 k-points): 65 s on 16 vCPUs (AMD EPYC).", "r²SCAN+SOC single point with band energies (50 atoms, 18 k-points, with a search for the band edges over many further k-points): 3.0 min on 16 vCPUs (AMD EPYC).", "Together these used 66 vCPU-minutes.", "Of these, the runs added for a study of the band edges with spin–orbit coupling (methods run: r²SCAN+SOC) used 49 vCPU-minutes.", "A calculation may also rest on runs that weren't added for it."]}}